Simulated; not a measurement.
{"formula": "Pd3Au4Zn", "space_group": "C2/m", "property": "optical response and colour of a metal", "method": {"name": "r²SCAN", "program": "dft", "known_error": "In our tests on 21 metals, its reflectance near 633 nm missed the measured one by 4 percentage points in the median, but by 19 to 28 in copper, TiN and AuAl₂, and in an earlier test by 38 in VN."}, "notes": ["The spectrum is that of independent particles, without local fields or spin–orbit coupling. The free electrons' damping isn't calculated, but taken as 0.1 eV. The transitions between bands are smeared by 0.1 eV, and their lifetimes, which would smooth peaks and dips, are left out.", "A reflectance is a flat surface's at normal incidence, and the colour is that of its mirror reflection in daylight. They and ε are means over polarisations. The film is free-standing and has that mean ε, and the sunlight is AM1.5G. The sphere is far smaller than the wavelength, and a value for a range is a mean over photon energy.", "r²SCAN puts the filled d bands of Au too high, so any transitions from them begin too low, in a true metal by some tenths of an eV.", "The lowest plasmon is taken as the first energy at which ε₁ rises through zero with an ε₂ under 2, or under 5 if that zero is sharp."], "structure": {"cell": {"a": 18.16, "b": 2.911, "c": 4.869, "beta": 94.14}, "sites": [["Pd", "2a", 0, 0, 0], ["Pd", "4i", 0.2505, 0, 0.7485], ["Au", "4i", 0.1219, 0, 0.3804], ["Au", "4i", 0.375, 0, 0.1234], ["Zn", "2d", 0, 0.5, 0.5]], "relaxed_in": "r²SCAN", "starting_structure": "a calculated one from the Alexandria database"}, "values": {"unscreened_plasma_energy_of_free_electrons_eV": 5.6, "least_unscreened_plasma_energy_over_polarisations_eV": 4.74, "polarisation_of_plasmon_and_onset": "in the direction in which the crystal conducts best", "lowest_plasmon_eV": null, "interband_onset_eV": null, "reflectance_percent": {"450 nm": 56, "550 nm": 64, "633 nm": 67, "650 nm": 68}, "permittivity_at_633_nm": {"ε1": -11, "ε2": 17}, "interband_ε2": {"0.5 eV": 91, "0.75 eV": 60, "1 eV": 38, "1.25 eV": 28, "1.5 eV": 23, "2 eV": 16, "3 eV": 8.9, "5 eV": 5.3}, "plasmonic_quality_−ε1/ε2_at_633_nm": 0.68, "colour_CIELAB": {"L*": 84, "a*": 0, "b*": 7, "C*": 7}, "sunlight_absorbed_by_an_opaque_piece_percent": 31, "daylight_through_a_10_nm_film_percent": 28, "width_of_hyperbolic_range_eV": 0.0, "absorption_of_a_small_sphere_in_water_um2_per_um3": {"400 to 700 nm": 21, "700 to 1350 nm": 4.0}, "mean_interband_ε2_from_800_to_2500_nm": 44}, "ground_state": {"method": "r²SCAN", "program": "dft", "energy_above_hull_meV_per_atom": 85, "magnetic_order": "none"}, "notes_on_the_results": {"notes": ["The free electrons' plasma energy is 5.60 eV (6.1 at 29° from c, 5.9 along b and 4.7 at 33° from a). The plasmon is given for light polarised in the direction in which the crystal conducts best. That polarisation's ε₁ first rises through zero at 6.47 eV, but with an ε₂ of 4.2 that is too damped to count as a plasmon. With such a loss a zero counts only if its width is under a fifth of its energy, and this one's width is more than that energy. That polarisation has no plasmon up to 24 eV.", "For light polarised in the direction in which the crystal conducts best, the ε₂ of the transitions between bands is already over 1 at 0.3 eV, the lowest energy that is looked at, so no onset is given.", "At 633 nm, depending on the polarisation, the reflectance runs from 64 to 69%, a contrast of 4 points by the unrounded values.", "The absorption of a small sphere of it in water has no strong, clear peak between 0.5 and 5 eV, but rises to 78 μm² per μm³ by 5 eV. The sphere's plasmon needs ε₁ near −3.5 and a small ε₂.", "From 5.68 eV to 6.53 eV, ε₁ is negative for one polarisation and positive for another. But to count as hyperbolic it has to be larger in size than ε₂ in both, and no such range is 0.05 eV wide. Within that stretch it comes nearest at 6.28 eV, where ε is −0.13 + 4.3i at 14° from c and 0.12 + 4.4i at 18° from a."]}, "run_times": {"this_property": ["r²SCAN single point with independent-particle optics (8 atoms, 512 k-points, 127 bands, k·p interpolation between the k-points): 8.2 min on 4 vCPUs (Intel Xeon)."]}}